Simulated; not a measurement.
{"material": "amorphous SiO₂/largely crystalline HfO₂ with an oxide layer of 75% Pa and 25% B", "family": "dipole layers between amorphous silica and largely crystalline hafnia", "design": {"dopant": "B", "codopant": "Pa", "share": 75}, "added_cations_1e14_per_cm2": {"B": 1.81, "Pa": 5.44}, "method": "Learned potentials made this structure. NEP89 quenched the two films, and PET-MAD relaxed them, and then, with every mass set to 25 u, melted the middle of the stack at 5000 K, held it at 3200 K for 4.5 ps, cooled it to 1400 K in 9 ps and then to 100 K, and relaxed it. r²SCAN at 500 eV (PAW, Γ point, dipole correction) then relaxed it for up to 12 steps, towards 0.12 eV/Å. Atoms tagged 0 stayed where the potentials put them, and those tagged 2 moved as one body. The undoped stacks' and crystalline oxides' values were calculated beforehand in the DFT code, with the same PAW files. A threshold shift is the vacuum step of a blank, which is the same stack with a layer of HfO₂, less this stack's.", "check_against_measurements": "This method missed its check: for six elements, differences between mean shifts were 0.32 V off, where 0.25 was allowed and predicting no change gives 0.44. That supports a large change's direction, and not its size. The other quantities are unchecked. No measured shift was compared for B. No measured shift was compared for Pa.", "limits": "There is no silicon channel, gate metal or fixed charge, and the layer was put at the interface by hand. The potentials have no explicit long-range electrostatics. PET-MAD's energies favour large dipoles more than r²SCAN's do, so it probably exaggerates differences between layers. The slab's free faces can set its gap. The melt's height is fixed by an assumed volume for each oxide, which the added thickness mostly repeats.", "note": "This is one small glass. Its step scatters from glass to glass by 0.6 to 1.2 V, depending on the layer, so only the mean of many is a prediction. A state's shares are as the DFT code divides it among the atoms, and another division would give other shares.", "zero_of_the_shifts": "The blank only adds HfO₂ to HfO₂, which should shift nothing, yet its vacuum step lies 0.26 ± 0.05 V from that of the stack with no layer, for an unknown cause. So the zero of these shifts is unsure by about that much, and those from the blank were mostly more negative than the measured ones. This layer's mean shift is negative from the blank and positive from the stack with no layer, so the calculation doesn't show which way it moves a threshold.", "threshold_shift_of_all_cells_V": {"mean": -0.244, "standard_error": 0.064, "cells": 126, "mean_from_the_stack_with_no_layer": 0.022}, "r2SCAN": {"vacuum_step_hafnia_less_silica_eV": -0.95, "slab_gap_eV": 2.747, "highest_filled_state_shares": {"O": 0.93, "Si": 0.0, "Hf": 0.05, "Pa": 0.02, "B": 0.0}, "lowest_empty_state_shares": {"O": 0.09, "Si": 0.0, "Hf": 0.01, "Pa": 0.9, "B": 0.0}, "threshold_shift_V": -0.57, "largest_force_left_eV_per_angstrom": 0.185, "dopants": {"B": {"effective_coordination_number": 2.97, "oxygen_bond_angstrom": 1.377, "share_of_its_oxygens_on_Si": 0.0, "share_of_its_oxygens_on_Hf": 0.8}, "Pa": {"effective_coordination_number": 5.02, "oxygen_bond_angstrom": 2.161, "share_of_its_oxygens_on_Si": 0.23, "share_of_its_oxygens_on_Hf": 0.65}}, "Si_O_Si_bridges": 45, "oxygens_on_one_Si": 6, "O_O_bonds": 0}, "structure_from_the_learned_potentials": {"cell_angstrom": [10.5, 10.5, 30.0], "elements": "O Si O Si O O O Si O O Si Si O O Si Si O Si O Si O O O O O O Si O O Si Si O Si O O O O O O O O O Si O Si Si Si Si O O O O O O O O Si Si O O O O Si Si O O Si O O O O Si O O Hf O Hf O O O O O O O Hf Hf O Hf O O O O O O O O O O O Hf O Hf O O O Hf Hf O Hf O Hf O O O O Hf O O O O O Hf Hf Hf O Hf O Hf O O O O O Hf Hf O Hf Hf Hf O Hf O Hf O O Pa O Pa O O O O O O O O Pa O B Pa O O O O Pa O B O Pa O", "tags": "10011010111001110001011000111001110010000001100101111000100010110011111012112111111111122212211122222221211122212221212122211111222121122221112211111111111111111111111111", "positions_angstrom": [[5.751, 1.356, 12.397], [8.084, 5.656, 6.852], [2.458, 1.23, 8.049], [1.895, 0.896, 12.206], [4.022, 6.07, 10.159], [4.621, 7.228, 5.757], [2.444, 3.168, 10.08], [8.967, 0.831, 7.437], [4.055, 7.161, 12.497], [5.724, 8.076, 10.654], [2.902, 3.531, 11.582], [7.81, 8.662, 7.054], [7.625, 8.585, 8.687], [9.447, 2.949, 13.026], [3.114, 6.381, 11.459], [6.569, 9.154, 9.796], [8.011, 5.58, 8.481], [2.859, 3.557, 6.019], [8.404, 7.239, 6.525], [8.245, 6.675, 12.673], [5.014, 1.647, 7.495], [3.357, 0.178, 12.2], [8.736, 1.632, 10.971], [6.356, 9.006, 6.422], [0.539, 3.223, 8.217], [4.599, 8.04, 8.221], [5.843, 2.66, 11.452], [9.352, 4.203, 10.473], [6.69, 7.054, 12.898], [5.016, 5.669, 6.171], [3.93, 6.607, 8.647], [8.59, 0.175, 13.243], [1.228, 7.399, 9.467], [2.476, 5.023, 12.051], [9.648, 1.973, 6.488], [4.716, 5.544, 7.749], [1.281, 0.74, 10.697], [10.43, 6.488, 9.205], [6.643, 5.344, 6.087], [5.637, 10.237, 9.01], [2.336, 6.854, 8.405], [2.965, 3.714, 7.631], [6.07, 1.26, 8.642], [7.15, 3.544, 11.793], [5.491, 7.914, 12.265], [10.417, 3.417, 6.698], [4.815, 8.59, 6.691], [8.586, 0.151, 11.645], [9.85, 0.458, 8.731], [9.826, 9.727, 11.116], [5.431, 9.326, 13.002], [2.167, 2.466, 12.539], [1.805, 7.275, 11.024], [3.967, 4.629, 5.424], [7.546, 1.38, 7.995], [0.984, 8.976, 9.296], [4.749, 0.274, 13.057], [3.644, 0.997, 6.906], [3.87, 9.921, 6.476], [9.304, 4.615, 6.467], [4.506, 3.52, 11.701], [1.226, 3.705, 5.716], [9.066, 5.677, 9.776], [8.731, 3.146, 11.587], [8.76, 9.914, 6.649], [3.258, 1.998, 5.66], [0.241, 10.271, 9.892], [7.311, 9.975, 10.955], [5.902, 2.242, 9.893], [8.451, 6.485, 11.055], [1.027, 0.32, 13.458], [2.073, 2.758, 8.583], [5.314, 6.254, 16.396], [3.218, 9.326, 22.754], [1.527, 6.619, 17.372], [8.433, 8.181, 20.91], [1.465, 8.212, 23.039], [4.333, 0.36, 19.943], [1.246, 2.832, 20.976], [9.283, 7.868, 13.107], [7.455, 0.264, 20.306], [1.763, 0.428, 20.106], [4.959, 2.708, 20.959], [8.619, 0.456, 16.537], [6.672, 8.991, 20.019], [10.208, 7.284, 20.386], [7.223, 1.958, 15.076], [10.216, 0.299, 24.142], [8.464, 4.397, 24.568], [4.963, 4.396, 24.576], [1.23, 5.546, 20.424], [8.467, 1.591, 24.517], [1.468, 9.651, 24.566], [4.892, 8.216, 20.899], [10.419, 7.472, 18.369], [6.76, 6.974, 19.052], [10.215, 9.327, 22.753], [8.464, 9.649, 24.568], [4.965, 6.839, 24.518], [3.217, 5.546, 24.144], [10.212, 1.549, 22.558], [3.218, 0.296, 24.145], [1.462, 6.84, 24.511], [9.012, 5.599, 20.4], [1.461, 1.592, 24.515], [1.226, 3.118, 17.288], [6.403, 7.733, 17.134], [2.631, 2.862, 18.661], [6.716, 0.297, 24.144], [3.218, 4.077, 22.753], [8.464, 2.961, 23.042], [7.614, 9.216, 18.133], [6.712, 4.078, 22.755], [3.217, 1.55, 22.562], [4.966, 9.648, 24.572], [10.316, 4.135, 20.009], [6.71, 6.8, 22.562], [10.016, 10.032, 19.162], [6.713, 9.328, 22.752], [10.364, 2.429, 18.816], [10.215, 6.799, 22.558], [8.464, 8.212, 23.042], [6.714, 5.546, 24.146], [10.314, 1.084, 20.319], [1.987, 8.87, 17.321], [9.477, 9.27, 17.444], [7.002, 4.009, 19.523], [3.133, 1.983, 20.338], [1.468, 4.398, 24.568], [3.217, 6.8, 22.561], [4.969, 1.59, 24.52], [4.416, 0.656, 14.595], [8.467, 6.838, 24.512], [3.114, 6.357, 20.573], [6.741, 5.632, 20.461], [10.216, 4.075, 22.753], [4.965, 8.21, 23.043], [1.467, 2.961, 23.041], [10.216, 5.546, 24.141], [8.78, 2.696, 20.884], [6.757, 2.138, 20.204], [6.204, 9.266, 15.78], [4.964, 2.96, 23.045], [6.714, 1.552, 22.56], [0.262, 4.902, 17.98], [9.064, 5.416, 15.88], [3.8, 0.388, 17.236], [2.496, 0.296, 15.677], [3.02, 7.031, 18.713], [10.003, 3.501, 15.809], [2.577, 4.892, 16.699], [2.772, 2.764, 15.866], [8.632, 5.526, 13.746], [2.445, 8.798, 14.579], [7.097, 4.705, 16.33], [4.772, 5.379, 20.631], [0.609, 8.389, 13.923], [4.82, 3.941, 16.137], [3.45, 3.916, 16.204], [9.19, 1.598, 14.759], [1.57, 8.065, 20.9], [6.339, 1.735, 18.217], [0.523, 6.64, 15.537], [8.342, 7.333, 16.426], [6.272, 0.585, 16.61], [5.192, 8.932, 18.326], [5.734, 4.972, 16.296], [10.366, 9.379, 15.518], [3.195, 9.417, 19.038], [0.825, 1.225, 16.487]]}, "structure_after_r2SCAN": {"cell_angstrom": [10.5, 10.5, 30.0], "elements": "O Si O Si O O O Si O O Si Si O O Si Si O Si O Si O O O O O O Si O O Si Si O Si O O O O O O O O O Si O Si Si Si Si O O O O O O O O Si Si O O O O Si Si O O Si O O O O Si O O Hf O Hf O O O O O O O Hf Hf O Hf O O O O O O O O O O O Hf O Hf O O O Hf Hf O Hf O Hf O O O O Hf O O O O O Hf Hf Hf O Hf O Hf O O O O O Hf Hf O Hf Hf Hf O Hf O Hf O O Pa O Pa O O O O O O O O Pa O B Pa O O O O Pa O B O Pa O", "tags": "10011010111001110001011000111001110010000001100101111000100010110011111012112111111111122212211122222221211122212221212122211111222121122221112211111111111111111111111111", "positions_angstrom": [[5.798, 1.409, 12.326], [8.084, 5.656, 6.852], [2.458, 1.23, 8.049], [1.99, 0.983, 12.024], [4.009, 6.103, 10.169], [4.621, 7.228, 5.757], [2.49, 3.238, 10.047], [8.967, 0.831, 7.437], [3.996, 7.258, 12.478], [5.737, 8.09, 10.627], [2.973, 3.611, 11.538], [7.81, 8.662, 7.054], [7.625, 8.585, 8.687], [9.558, 3.072, 12.894], [3.088, 6.431, 11.458], [6.589, 9.174, 9.794], [8.011, 5.58, 8.481], [2.859, 3.557, 6.019], [8.404, 7.239, 6.525], [8.148, 6.726, 12.616], [5.014, 1.647, 7.495], [3.434, 0.241, 11.961], [8.751, 1.672, 10.896], [6.356, 9.006, 6.422], [0.539, 3.223, 8.217], [4.599, 8.04, 8.221], [5.888, 2.73, 11.404], [9.401, 4.225, 10.385], [6.578, 7.007, 12.861], [5.016, 5.669, 6.171], [3.93, 6.607, 8.647], [8.692, 0.297, 13.204], [1.223, 7.4, 9.45], [2.492, 5.063, 12.053], [9.648, 1.973, 6.488], [4.716, 5.544, 7.749], [1.327, 0.838, 10.54], [10.43, 6.488, 9.205], [6.643, 5.344, 6.087], [5.637, 10.237, 9.01], [2.336, 6.854, 8.405], [2.965, 3.714, 7.631], [6.07, 1.26, 8.642], [7.204, 3.606, 11.718], [5.446, 7.95, 12.224], [10.417, 3.417, 6.698], [4.815, 8.59, 6.691], [8.626, 0.217, 11.618], [9.85, 0.458, 8.731], [9.915, 9.801, 11.136], [5.441, 9.385, 12.91], [2.263, 2.513, 12.462], [1.767, 7.292, 11.014], [3.967, 4.629, 5.424], [7.546, 1.38, 7.995], [0.984, 8.976, 9.296], [4.758, 0.331, 12.927], [3.644, 0.997, 6.906], [3.87, 9.921, 6.476], [9.304, 4.615, 6.467], [4.573, 3.621, 11.656], [1.226, 3.705, 5.716], [9.064, 5.695, 9.752], [8.776, 3.192, 11.494], [8.76, 9.914, 6.649], [3.258, 1.998, 5.66], [0.28, 10.301, 9.852], [7.385, 9.98, 10.929], [5.913, 2.284, 9.855], [8.419, 6.483, 11.024], [1.082, 0.432, 13.238], [2.073, 2.758, 8.583], [4.724, 7.07, 16.119], [3.188, 9.905, 22.326], [1.613, 7.169, 16.946], [8.392, 8.69, 20.51], [1.436, 8.79, 22.611], [4.379, 0.901, 19.616], [1.231, 3.344, 20.564], [9.032, 8.041, 13.001], [7.576, 0.82, 19.911], [1.776, 0.92, 19.689], [4.923, 3.27, 20.532], [8.608, 0.88, 16.44], [6.694, 9.553, 19.663], [10.199, 7.823, 19.986], [7.213, 2.184, 14.876], [10.187, 0.877, 23.714], [8.435, 4.975, 24.14], [4.934, 4.974, 24.148], [1.15, 6.026, 20.086], [8.438, 2.169, 24.089], [1.438, 10.229, 24.138], [4.819, 8.845, 20.458], [10.485, 7.896, 17.983], [6.671, 7.475, 18.751], [10.186, 9.905, 22.325], [8.435, 10.227, 24.14], [4.936, 7.418, 24.09], [3.188, 6.125, 23.716], [10.183, 2.128, 22.13], [3.188, 0.874, 23.717], [1.433, 7.419, 24.083], [8.989, 6.127, 19.957], [1.432, 2.17, 24.087], [1.226, 3.595, 16.865], [6.41, 8.036, 16.804], [2.594, 3.448, 18.282], [6.686, 0.875, 23.716], [3.189, 4.655, 22.325], [8.434, 3.539, 22.614], [7.554, 9.646, 17.816], [6.682, 4.656, 22.327], [3.188, 2.128, 22.134], [4.937, 10.226, 24.144], [10.272, 4.611, 19.605], [6.681, 7.379, 22.134], [10.039, 10.314, 18.939], [6.684, 9.906, 22.324], [10.356, 2.846, 18.424], [10.186, 7.377, 22.13], [8.435, 8.79, 22.614], [6.685, 6.124, 23.718], [10.272, 1.535, 19.918], [2.022, 9.276, 16.948], [9.438, 9.633, 17.165], [6.965, 4.516, 19.093], [3.108, 2.506, 19.923], [1.439, 4.977, 24.14], [3.187, 7.378, 22.133], [4.94, 2.169, 24.092], [4.322, 0.736, 14.43], [8.437, 7.416, 24.084], [3.027, 6.74, 20.224], [6.738, 6.106, 20.119], [10.187, 4.653, 22.325], [4.936, 8.788, 22.615], [1.438, 3.539, 22.613], [10.187, 6.125, 23.713], [8.756, 3.254, 20.462], [6.719, 2.656, 19.787], [6.37, 9.602, 15.469], [4.935, 3.538, 22.617], [6.685, 2.13, 22.132], [0.224, 5.37, 17.598], [9.009, 5.834, 15.832], [3.585, 0.818, 17.01], [2.358, 0.409, 15.467], [2.995, 7.476, 18.403], [9.76, 3.918, 15.656], [2.429, 5.396, 16.221], [2.767, 3.264, 15.457], [8.617, 5.654, 13.724], [2.236, 8.898, 14.309], [6.73, 5.915, 16.074], [4.772, 5.922, 20.322], [0.381, 8.688, 13.646], [4.686, 4.711, 15.557], [3.345, 4.466, 15.695], [9.217, 1.873, 14.686], [1.596, 8.578, 20.476], [6.238, 2.164, 17.867], [0.329, 7.033, 15.224], [8.444, 7.828, 16.253], [6.201, 0.86, 16.377], [5.194, 9.481, 17.907], [5.328, 5.873, 15.887], [10.404, 9.83, 15.317], [3.282, 9.856, 18.857], [0.771, 1.737, 15.988]]}, "run_times": ["melt and quench of 2 cells with the learned potential PET-MAD, 64 runs (170 atoms): 2,174 to 5,826 s each on 4 vCPUs (AMD EPYC, Intel Xeon).", "r²SCAN relaxation, 128 runs (170 atoms): 224 to 2,794 s each on 16 vCPUs (AMD EPYC, Intel Xeon).", "HSE06 single point, 4 runs (170 atoms): 547 to 1,471 s each on 16 vCPUs (AMD EPYC, Intel Xeon)."]}